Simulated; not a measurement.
{"formula": "Na2UO3", "space_group": "C2/m", "property": "electric field gradients and quadrupole couplings", "method": {"name": "r²SCAN+U (U = 1 eV on uranium)", "program": "dft", "known_error": "In our tests on 74 crystals, none a known magnet or with a U, 83 quadrupole couplings lay typically 10% from the measured ones, but small ones can be far off, and in four salts with nearly degenerate d orbitals Fe's Mössbauer splittings were mostly 1.6 to 3 times too large."}, "notes": ["The gradients are for atoms at rest. Vzz is the tensor's principal value of largest size. A coupling is the size of eQVzz/h, for the isotope's tabulated quadrupole moment Q (Stone, IAEA, INDC(NDS)-0833, 2021). A site's number counts its element's sites in the structure's order.", "Spin–orbit coupling is left out, which can move the gradients at and beside U. In our tests it moved some heavy elements' by next to nothing, and Bi's in Bi₂Se₃ by over half.", "The gradients are those of the magnetic state, whose order, uneven filling of the orbitals or slight distortion can give a site a gradient or an asymmetry that the structure's symmetry forbids. Where it makes a site's atoms differ, the largest is given. An NQR line leaves out the hyperfine field of that order, which would split it.", "The remaining notes are on the crystal's structure and ground state.", "The ground state's moments on uranium are the spins alone, without the orbital moments that spin–orbit coupling brings. The real moments on uranium, and their order, may be quite different, or they may vanish.", "In our tests on UO₂, CeO₂ and CeF₃, the gap in r²SCAN+U was about 1 to 3 eV too narrow (against the measured gaps in Chen and Kaltsoyannis, J. Phys. Chem. C 126, 11426, 2022; Lukens et al., Chemical Science, 2023; and Itoh et al., Journal of Luminescence, 2009).", "r²SCAN+U can choose the wrong magnetic order, or give one to a crystal that really has none."], "caution": "The crystal's structure or ground state is in some doubt; see the notes after the results.", "structure": {"cell": {"a": 6.077, "b": 10.345, "c": 5.861, "beta": 110.4}, "sites": [["Na", "2a", 0, 0, 0], ["Na", "2d", 0, 0.5, 0.5], ["Na", "4g", 0, 0.3438, 0], ["U", "4h", 0, 0.1672, 0.5], ["O", "4i", 0.2174, 0, 0.725], ["O", "8j", 0.2438, 0.1812, 0.2831]], "relaxed_in": "r²SCAN+U (U = 1 eV on uranium)", "starting_structure": "a calculated one from the Alexandria database"}, "values": {"sites": {"Na1": {"Vzz_1e21_V_per_m2": -0.95, "asymmetry": 0.34, "Vzz_axis": "towards a neighbouring O", "isotope": "23Na", "quadrupole_coupling_size_MHz": 2.39, "highest_NQR_line_MHz": 1.22}, "Na2": {"Vzz_1e21_V_per_m2": 0.63, "asymmetry": 0.04, "Vzz_axis": "at 64° to its shortest bond (to O)", "isotope": "23Na", "quadrupole_coupling_size_MHz": 1.58, "highest_NQR_line_MHz": 0.791}, "Na3": {"Vzz_1e21_V_per_m2": 0.78, "asymmetry": 0.35, "Vzz_axis": "towards a neighbouring O", "isotope": "23Na", "quadrupole_coupling_size_MHz": 1.97, "highest_NQR_line_MHz": 1.01}, "U": {"Vzz_1e21_V_per_m2": null}, "O1": {"Vzz_1e21_V_per_m2": 1.05, "asymmetry": 0.58, "isotope": "17O", "quadrupole_coupling_size_MHz": 0.651, "highest_NQR_line_MHz": 0.184}, "O2": {"Vzz_1e21_V_per_m2": -1.04, "asymmetry": 0.32, "isotope": "17O", "quadrupole_coupling_size_MHz": 0.641, "highest_NQR_line_MHz": 0.189}}}, "ground_state": {"method": "r²SCAN+U", "program": "dft", "energy_above_hull_meV_per_atom": 14, "magnetic_order": "ferromagnetic", "kind_of_order_is_decided_in_this_method": false}, "notes_on_the_results": {"notes": ["In 10²¹ V/m², Vzz comes out as +21.9 (asymmetry 0.06) at U. That isn't given as a value, since the f shell may be partly filled, and this calculation can't be relied on for which of its orbitals are filled.", "The remaining notes are on the crystal's structure and ground state.", "The magnetic order is undecided, since the lowest states are too close to rank with confidence.", "The electrons with a U may settle in several states, and this is the lowest that a search found in this cell."]}, "run_times": {"this_property": ["r²SCAN+U single point with electric field gradients (12 atoms, 294 k-points, spin-polarised): 52 s on 16 vCPUs (Intel Xeon)."]}}